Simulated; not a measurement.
{"formula": "TiNb6Rh", "space_group": "Cmmm", "property": "plasma frequency and Fermi velocity", "method": {"name": "r²SCAN", "program": "The DFT code and BoltzTraP2 26.3.1", "known_error": "In our tests on 28 metals, its plasma frequencies missed the measured ones by 13% in the median and were mostly too high, most of all in the magnets Fe and FeSn, at 1.7 and 2.6 times the measured."}, "notes": ["BoltzTraP2 interpolated the bands from 622 irreducible k-points. The sums over the Fermi surface are at 300 K, without spin–orbit coupling. The plasma frequency is Drude's, unscreened. All electrons are taken to have one mean free path λ, which isn't calculated. Correlations that make electrons heavier are left out.", "These are the figures of the magnetic order that is given, and can change much with that order."], "caution": "The crystal's structure or ground state is in some doubt; see the notes after the results.", "structure": {"cell": {"a": 6.545, "b": 9.119, "c": 4.606}, "sites": [["Ti", "2a", 0, 0, 0], ["Nb", "4e", 0.25, 0.25, 0], ["Nb", "4h", 0.2529, 0, 0.5], ["Nb", "4j", 0, 0.246, 0.5], ["Rh", "2b", 0.5, 0, 0]], "relaxed_in": "r²SCAN", "starting_structure": "a calculated one from the Alexandria database"}, "values": {"plasma_frequency_eV": 5.06, "rms_fermi_velocity_1e5_m_per_s": 4.06, "resistivity_times_mean_free_path_1e-16_ohm_m2": 8.63, "lowest_plasma_frequency_eV": 4.3, "highest_plasma_frequency_eV": 6.19, "resistivity_times_mean_free_path_along_best_axis_1e-16_ohm_m2": 6.34, "resistivity_times_mean_free_path_along_worst_axis_1e-16_ohm_m2": 11.3, "spin_polarisation_of_current_percent": 7}, "ground_state": {"method": "r²SCAN", "program": "dft", "energy_above_hull_meV_per_atom": 78, "magnetic_order": "ferromagnetic", "kind_of_order_is_decided_in_this_method": false}, "notes_on_the_results": {"notes": ["The plasma frequency is 6.19 eV along a, 4.49 along b and 4.30 along c, with a root mean square of 5.06.", "The resistivity times λ is 6.34 × 10⁻¹⁶ Ω m² along a, 9.90 along b and 11.3 along c, with a harmonic mean of 8.63.", "The mean plasma frequency is 3.71 eV for the majority spin and 3.45 eV for the minority spin, which add in squares. In these sums the two spins have 0.47 and 0.55 states per eV and atom, with root-mean-square velocities of 4.37 and 3.77 × 10⁵ m/s. With one relaxation time, the current's spin polarisation is 7%, in favour of the majority spin.", "The remaining notes are on the crystal's structure and ground state.", "The magnetic order is undecided, since the lowest states are too close to rank with confidence. DFT often gives a metal weak moments that the real one lacks, so this one's may not be real."]}, "run_times": {"this_property": ["r²SCAN single point with band energies, 5 runs (8 atoms, 672 k-points, spin-polarised): from 28 s (bands at 244 k-points) to 60 s (bands at 320 k-points) on 16 vCPUs (Intel Xeon), summing to 3.6 min.", "BoltzTraP2, band interpolation and Boltzmann transport, 3 runs (8 atoms, 15 bands): from 6 s (96 irreducible k-points) to 11 s (622 irreducible k-points) on 4 vCPUs (AMD EPYC), summing to 24 s.", "Together these used 59 vCPU-minutes."]}}